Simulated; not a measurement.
{"property": "segregation of a dopant, solute or vacancy to a planar fault", "host": "Pt", "host_structure": "fcc", "fault": "coherent twin boundary on (1 1 1)", "guest": "Se on a site of Pt", "series": ["Guests on sites of Pt at the coherent twin boundary on (1 1 1) in fcc Pt"], "definition": "A segregation energy is that of the cell with the guest at a site, less that with it at the reference, 9.1 Å from the fault's middle. A negative one means that the fault binds the guest.", "method": "r²SCAN, with plane waves and PAW, in a fixed periodic cell of 192 sites, in which the faults lie 18 Å apart and the guest 9.7 Å from its images. The learned potential PET-MAD, which knows no charge, relaxed 15 starts, with the guest or its neighbours pushed off each site. r²SCAN relaxed every atom, from each ideal site and from a form off it, keeping each start's symmetry. The plane waves faded out smoothly about a cutoff of 570 eV, with Gaussian smearing of 0.2 eV, and energies are taken to zero width. It was relaxed on 4×4×1 k-points, and its energy is on 7×7×2. The DFT code's search for lower electronic states ran on each final structure, on the coarser mesh, and included magnetic ones. PBEsol and RPBE repeated the main sites as single points on r²SCAN's structures, at 330 and 330 eV. The structures were scaled by 0.994 for PBEsol and 1.013 for RPBE, which brings the pure host to that functional's own volume. There is no spin–orbit coupling, and no vibration or temperature. Neighbours are listed out to 3.40 Å, or to 1.22 times the nearest one's distance if that is more.", "known_errors": "No segregation energy has been checked directly. The changes that they imply in an intrinsic fault's energy missed their check against four measured alloys of Cu and Ag, with 5 to 10% of solute: all fell, as measured, but the median error was 75% (8 mJ/m²), and the three of Cu fell too far. Wider or longer cells, or denser k-meshes, moved the energies of ten substitutional solutes in nonmagnetic elemental metals by 0.005 eV (5%) on average, and at most by 0.02. Larger cells weren't tried in compounds. A search with three times the starts and no symmetry changed one of 13 cases drawn at random, none of them an interstitial, by over 0.01 eV. That was Ni in TiN, by 0.06, which can leave its site in several directions. A metal's expansion is an estimate, corrected by the finer mesh's stress and a guessed stiffness, and can differ by 0.05 Å from its relaxed structure's.", "doubts": ["Some of these results are doubtful; see the notes after them."], "segregation_energy_on_the_site_nearest_the_fault's_middle_eV": {"r2SCAN": -0.129, "PBEsol": -0.095, "RPBE": -0.106}, "agreement": "The methods agree on the sign. They span 0.034, or 31% of their mean size.", "sites": [{"height_ang": 0.0, "segregation_energy_eV": {"r2SCAN": -0.129, "PBEsol": -0.095, "RPBE": -0.106}, "r2SCAN": {"without_the_guest": {"stacking": "hexagonal", "neighbours_ang": "6 Pt at 2.787, 6 Pt at 2.808", "bader_charge_e": -0.01}, "neighbours_ang": "4 Pt at 2.516, 1 Pt at 2.847, 2 Pt at 2.885, 2 Pt at 2.979, 2 Pt at 3.128, 1 Pt at 3.260", "move_off_the_site_ang": 0.49, "bader_charge_e": 0.26, "segregation_on_the_coarser_mesh_eV": -0.129}}, {"height_ang": -2.3, "segregation_energy_eV": {"r2SCAN": -0.114, "PBEsol": -0.096, "RPBE": -0.096}, "r2SCAN": {"without_the_guest": {"stacking": "cubic", "neighbours_ang": "9 Pt at 2.786, 3 Pt at 2.808", "bader_charge_e": 0.0}, "neighbours_ang": "2 Pt at 2.501, 2 Pt at 2.532, 1 Pt at 2.831, 2 Pt at 2.851, 1 Pt at 2.921, 2 Pt at 3.145, 2 Pt at 3.153", "move_off_the_site_ang": 0.5, "bader_charge_e": 0.27, "segregation_on_the_coarser_mesh_eV": -0.111}}, {"height_ang": -4.57, "segregation_energy_eV": {"r2SCAN": -0.023}, "r2SCAN": {"without_the_guest": {"stacking": "cubic", "neighbours_ang": "12 Pt at 2.786", "bader_charge_e": 0.0}, "neighbours_ang": "1 Pt at 2.441, 1 Pt at 2.541, 1 Pt at 2.548, 1 Pt at 2.642, 1 Pt at 2.651, 1 Pt at 2.839, 1 Pt at 2.857, 1 Pt at 3.002, 1 Pt at 3.010, 1 Pt at 3.106, 1 Pt at 3.114, 1 Pt at 3.247", "move_off_the_site_ang": 0.47, "bader_charge_e": 0.28, "segregation_on_the_coarser_mesh_eV": -0.031}}, {"height_ang": -6.85, "segregation_energy_eV": {"r2SCAN": 0.001}, "r2SCAN": {"without_the_guest": {"stacking": "cubic", "neighbours_ang": "12 Pt at 2.787", "bader_charge_e": 0.0}, "neighbours_ang": "2 Pt at 2.507, 2 Pt at 2.554, 1 Pt at 2.763, 2 Pt at 2.840, 1 Pt at 2.909, 2 Pt at 3.089, 2 Pt at 3.154", "move_off_the_site_ang": 0.46, "bader_charge_e": 0.27, "segregation_on_the_coarser_mesh_eV": -0.006}}, {"height_ang": -9.12, "role": "the reference", "stands_at_eV": 0.0, "r2SCAN": {"without_the_guest": {"stacking": "cubic", "neighbours_ang": "12 Pt at 2.787", "bader_charge_e": 0.0}, "neighbours_ang": "2 Pt at 2.513, 2 Pt at 2.544, 1 Pt at 2.786, 2 Pt at 2.840, 1 Pt at 2.889, 2 Pt at 3.099, 2 Pt at 3.150", "move_off_the_site_ang": 0.46, "bader_charge_e": 0.27}}], "change_in_the_fault's_energy_for_each_percent_of_those_sites_mJ_per_m2": {"about": "It's an estimate for dilute guests spread at random, with no segregation. One part sums the energies on the 5 atomic planes of Pt nearest the fault, and is uncertain by about 0.6, from the reference alone. The other is from the fault's own stress, as each per cent changes the lattice by +0.082%, taken as alike along all axes.", "r2SCAN": -8.0, "its_parts": {"from_the_sites": -9.6, "from_the_lattice": 1.6}}, "relaxation_volume_at_the_reference_from_the_cell's_pressure_r2SCAN_ang3": 3.8, "clean_fault_r2SCAN": {"energy_mJ_per_m2": 163, "expansion_along_the_normal_ang": 0.04, "volume_for_each_site_ang3": 15.34}, "perfect_crystal_r2SCAN": {"space_group": "Fm-3m (225)", "unstrained_cell_to_which_the_indices_refer": {"a_ang": 3.942, "b_ang": 3.942, "c_ang": 3.942, "alpha": 90.0, "beta": 90.0, "gamma": 90.0}, "bulk_modulus_at_fixed_shape_and_sites_GPa": 271}, "structures_r2SCAN": {"about": "The atoms are those nearest the guest, in Å from it, with z along the fault's normal.", "cell_ang": [[8.361, -4.827, 0.0], [0.0, 9.655, 0.0], [0.0, 0.0, 36.49]], "at_a_height_of_0.0_ang": ["Se 0.000 0.000 0.000", "Pt 2.486 0.226 -0.311", "Pt 1.047 -2.266 -0.311", "Pt -0.336 -1.439 2.039", "Pt 1.078 1.011 2.039", "Pt -1.753 1.012 2.003", "Pt 1.069 2.661 -0.311", "Pt -1.771 -2.256 -0.311", "Pt -0.344 -1.407 -2.603", "Pt 1.046 1.001 -2.603", "Pt -3.106 0.200 -0.304", "Pt -1.727 2.590 -0.304", "Pt -1.729 0.998 -2.578", "Pt 2.470 -1.426 2.021", "Pt 2.442 -1.410 -2.603", "Pt -3.116 -1.403 1.998", "Pt -0.343 3.400 1.998", "Pt -3.115 -1.399 -2.596", "Pt -0.346 3.397 -2.596", "Pt 3.860 -2.229 -0.298", "Pt 3.862 1.007 2.017", "Pt 1.059 -3.848 2.017", "Pt 1.063 -0.614 4.309", "Pt -1.733 -0.603 4.291", "Pt -0.345 1.803 4.291", "Pt 3.846 1.008 -2.613", "Pt 1.050 -3.835 -2.613", "Pt -1.731 -3.827 -2.606", "Pt 2.449 3.412 -2.606", "Pt 1.054 -0.609 -4.872"], "at_the_reference": ["Se 0.000 0.000 0.000", "Pt 0.295 1.467 2.019", "Pt -1.123 -0.989 2.020", "Pt -2.519 -0.173 -0.308", "Pt -1.109 2.269 -0.309", "Pt 1.707 -0.986 1.969", "Pt -1.083 -2.605 -0.318", "Pt 1.715 2.241 -0.318", "Pt -1.079 0.624 -2.606", "Pt 3.078 -0.174 -0.314", "Pt 1.690 -2.579 -0.314", "Pt 1.697 0.624 -2.579", "Pt 0.308 -1.781 -2.579", "Pt -2.517 1.453 1.997", "Pt 3.083 1.427 1.967", "Pt 0.306 -3.384 1.967", "Pt -2.468 -1.789 -2.584", "Pt 0.316 3.033 -2.584", "Pt 3.076 -1.775 -2.577", "Pt -1.105 0.638 4.284", "Pt -3.899 -0.983 1.986", "Pt -1.098 3.869 1.986", "Pt -3.901 2.253 -0.309", "Pt 1.695 0.626 4.263", "Pt 0.306 -1.781 4.264", "Pt -3.876 0.632 -2.592", "Pt -2.485 3.041 -2.592", "Pt 3.078 -3.388 1.976", "Pt 0.309 -4.998 -0.306", "Pt -1.084 -0.985 -4.858"]}, "notes_on_the_results": {"doubts": ["The guest lies 0.46 Å off its site at the reference, and not every direction was tried at each site. "]}, "run_times": ["r²SCAN relaxation of the perfect crystal, in the DFT code (1 atoms): 16 s on 8 vCPUs (AMD EPYC).", "r²SCAN relaxation of a fault, with single points of it and of the perfect crystal, in the DFT code, in which at least one calculation stopped for want of memory (16 atoms): 1,510 s on 16 vCPUs (Intel Xeon).", "a search of a guest's sites and forms on the learned potential PET-MAD (192 atoms): 90 s on 16 vCPUs (Intel Xeon).", "r²SCAN runs of the wide cell without a guest, in the DFT code (192 atoms): 100 s on 16 vCPUs (AMD EPYC).", "r²SCAN runs of the wide cell without a guest, in the DFT code (192 atoms): 38 s on one H100.", "r²SCAN relaxation and single point of a guest at one site, in the DFT code, 10 runs (192 atoms): 94 to 222 s each on one H100.", "PBEsol search for the perfect crystal's volume, in the DFT code (1 atoms): 5 s on 8 vCPUs (AMD EPYC).", "PBEsol single points on r²SCAN's structures, in the DFT code, 2 runs (192 atoms): 53 s each on one H100.", "PBEsol single points on r²SCAN's structures, in the DFT code (192 atoms): 2,675 s on 16 vCPUs (Intel Xeon).", "RPBE search for the perfect crystal's volume, in the DFT code (1 atoms): 5 s on 8 vCPUs (AMD EPYC).", "RPBE single points on r²SCAN's structures, in the DFT code, 3 runs (192 atoms): 40 to 58 s each on one H100."]}